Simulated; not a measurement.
{"fragment": "CH3NC(CH2)NCH3", "formula": "C4H8N2", "covered_by": "Si*, 18 in the cell, or 16.1 a nm²", "face": "CoSi₂(111)", "about": "Part of a network of reactions for the thermal atomic layer deposition of CoSi2 on itself. The slab was cut from the crystal at rev-vdW-DF2's lattice (a = 5.349 Å), and is 10.7 Å thick, with its lowest 50% of atoms held and Si outermost. In rev-vdW-DF2 it had the lowest surface energy of 18 endings of 9 low-index faces that aren't polar, each in its smallest cell, at chemical potentials midway between those of the film's equilibria with its two neighbouring solids. In rev-vdW-DF2's tests of this slab with Cl, CO and an adatom, a finer k-mesh than the energies' moved an energy of adsorption by up to 0.02 eV (1.6%), a wider cell (where the site was the same) by 0.01 eV (1.2%), and more held layers by 0.09 eV (7.5%), where the percentages are of those energies' mean size.", "method": "Plane-wave PAW DFT in our DFT code. rev-vdW-DF2 made the structures and vibrations, from starts that learned potentials proposed, and r²SCAN+rVV10, optB88-vdW and RPBE are single points on those structures. optB88-vdW is close kin to rev-vdW-DF2, so their agreement shows little. RPBE has no dispersion, so it binds large fragments too weakly, to the slab and to each other. A star marks what is adsorbed. Energies are electronic, with no zero-point energy unless they say so. PET-MAD ran with D3 dispersion. The slab is Co36Si72, with its lowest 54 atoms held, in a cell of 1.12 nm² by 30 Å, with a dipole correction. Its k-mesh is 2×2 shifted for structures and 3×3 shifted for energies, which are extrapolated from a Gaussian smearing of 0.2 eV. Each energy had a search for lower electronic states. rev-vdW-DF2's also tested for a magnet, and the other methods have spin only where it found one. In a bond or a structure the slab's atoms are marked (s) and the layer's (l), and z is from the slab's highest atom under the layer alone. Atoms count as bonded within 1.22 times the sum of their covalent radii plus 0.1 Å, and hollows of different stacking aren't told apart. Wavenumbers are with the slab held still, so by the reduced mass the stretch of a bond to one of its atoms is too low, by up to about half where that atom is much the lighter. The layer is held still too, so the stretch of a heavy atom's bond to one of its light atoms can be several times too low. The layer serves as the surface. Its atoms stay near their places in the lowest arrangement found in which all touch the slab, and none of the slab's moves by over about 1.8 Å. Each energy is taken against that layer alone. Whatever the equation names is added to the whole layer. Whether such a layer would form, or last at a process's temperature, isn't tested here.", "the_layer_alone_in_rev-vdW-DF2": {"copies_by_their_bonds": {"Si to 1 Si": 9, "Si to 1 Co and 3 Si": 9}, "contacts_of_bonding_length_between_copies": {"Si–Si": 27}}, "known_errors": ["Against 9 binding energies of H, O and small molecules on Ru, Rh and Ir, derived from measurements, the mean absolute error was 0.33 eV (29% of the mean size) in rev-vdW-DF2, 0.49 (43%) in r²SCAN+rVV10, 0.33 (29%) in optB88-vdW and 0.29 (25%) in RPBE. In rev-vdW-DF2, all of them were too strong. RPBE's error is mostly that of NH₃ and two alkanes, which it binds too weakly or not at all. In rev-vdW-DF2, 7 differences between them of over 0.2 eV (0.61 on average) were 25% off, and 100% had the right sign. So rev-vdW-DF2 missed our pass mark (0.2 eV and 25%, with differences under 50% off and 85% right in sign). Trends between faces are barely tested. No measured case had a halogen, a precursor or a large ligand, or was on Mo or a compound.", "That check is of clean faces. Among spectators only two values were checked, water's binding among O on Ru and CO's barrier to burning among O on Rh (with 0.44 of a layer, against the measured 0.5), and the mean absolute error was 0.18 eV (20% of the mean size) in rev-vdW-DF2, 0.33 (37%) in r²SCAN+rVV10, 0.18 (21%) in optB88-vdW and 0.27 (30%) in RPBE. These are too few for a pass.", "A lower arrangement may exist. A fragment that is no step's reactant has seldom had such a start.", "Of 161 random states and tops on covered faces, a search twice as long from another seed found one lower by over 0.1 eV for 29 (18%), by 1.12 eV at most, and only a higher one for 25. It found one for 1 of the 2 that had none.", "In 14 random cases with no spin in the narrower cells, VASP's r²SCAN+rVV10 gave the saddles' heights over their two ends within 0.008 eV of this program's on average (1.0% of their mean size), and 0.04 eV at worst."], "search": "The learned potential PET-MAD relaxed 112 starts, and then 96 changes to the lowest. Another learned potential relaxed the lowest again, with more starts. DFT relaxed 5 of the proposed structures.", "reaction": "4 CH4(g) + 2 NH3(g) → CH3NC(CH2)NCH3* + 7 H2(g)", "its_energy_eV": {"covered": {"rev-vdW-DF2": 3.97, "r²SCAN+rVV10": 4.38, "optB88-vdW": 3.82, "RPBE": 6.02, "range": "2.20 eV, 48% of their mean size (0.56 eV without RPBE)", "signs": "agree"}, "clean": {"rev-vdW-DF2": 3.6, "r²SCAN+rVV10": 4.01, "optB88-vdW": 3.5, "RPBE": 5.78}}, "rise_from_the_clean_face_eV": {"rev-vdW-DF2": 0.36, "r²SCAN+rVV10": 0.38, "optB88-vdW": 0.32, "RPBE": 0.24, "range": "0.14 eV, 43% of their mean size (0.06 eV without RPBE)", "signs": "agree"}, "in_rev-vdW-DF2": {"bonded": "C to 1 Si; N to 1 Si (×2)", "bonded_on_the_clean_face": "N to 1 Si; N to 1 Co and 1 Si", "bonds_to_the_slab_Å": {"C1–Si(l)": [2.03], "N5–Si(l)": [1.81], "N10–Si(l)": [1.87]}, "own_bonds_Å": {"C1–C4": 1.46, "C4–N5": 1.39, "N5–C6": 1.48, "C4–N10": 1.37, "N10–C11": 1.47}, "bader_charge_e": -1.55, "bader_charges_e": {"C1": -0.5, "C4": 0.82, "N5": -1.38, "C6": 0.31, "N10": -1.34, "C11": 0.3}, "work_function_eV": {"the_layer_alone": 5.13, "with_it": 3.97}, "structure_Å": "C1 0.00 0.00 4.42; H2 -0.86 0.46 4.92; H3 0.21 -1.00 4.82; C4 1.18 0.86 4.36; N5 2.44 0.31 4.15; C6 3.50 0.81 5.05; H7 3.63 1.90 4.99; H8 3.26 0.53 6.09; H9 4.45 0.34 4.77; N10 1.07 2.23 4.30; C11 0.08 2.92 5.13; H12 0.17 2.57 6.17; H13 0.29 4.00 5.10; H14 -0.96 2.77 4.79; Si(l) -0.63 -0.27 2.51; Si(l) 2.95 -0.27 2.51; Si(l) 1.25 2.89 2.55"}, "run_times": ["a search for a fragment's layers with the learned potential PET-MAD (134 atoms): 4,875 s on 16 vCPUs (AMD EPYC).", "anneals by molecular dynamics, and relaxations with a learned potential, and not DFT (126 atoms): 145 s on one shared H100.", "relaxations with a learned potential, and not DFT, 2 runs (126 to 140 atoms): 2 to 28 s each on one shared H100.", "rev-vdW-DF2 relaxation of a slab in our DFT code, 8 runs (126 to 140 atoms): 55 to 310 s each on 16 vCPUs (AMD EPYC, Intel Xeon).", "rev-vdW-DF2 single point on a slab in our DFT code, with a search for lower electronic states, 5 runs (126 to 140 atoms): 33 to 856 s each on 16 vCPUs (AMD EPYC, Intel Xeon).", "a search for a fragment's poses with the learned potential PET-MAD (140 atoms): 1,106 s on 16 vCPUs (AMD EPYC).", "r²SCAN+rVV10 single point on a slab in our DFT code, with a search for lower electronic states, 2 runs (126 to 140 atoms): 216 to 220 s each on 16 vCPUs (AMD EPYC).", "optB88-vdW single point on a slab in our DFT code, with a search for lower electronic states, 2 runs (126 to 140 atoms): 64 to 91 s each on 16 vCPUs (AMD EPYC, Intel Xeon).", "RPBE single point on a slab in our DFT code, with a search for lower electronic states, 2 runs (126 to 140 atoms): 50 to 60 s each on 16 vCPUs (AMD EPYC).", "rev-vdW-DF2 force constants of an adsorbate by finite differences in our DFT code, 3 runs (140 atoms): 482 to 1,441 s each on 16 vCPUs (AMD EPYC, Intel Xeon)."]}